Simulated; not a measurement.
{"material": "amorphous SiO₂/largely crystalline HfO₂ with an oxide layer of 50% La and 50% U", "family": "dipole layers between amorphous silica and largely crystalline hafnia", "design": {"dopant": "U", "codopant": "La", "share": 50}, "added_cations_1e14_per_cm2": {"La": 3.63, "U": 3.63}, "method": "Learned potentials made this structure. NEP89 quenched the two films, and PET-MAD relaxed them, and then, with every mass set to 25 u, melted the middle of the stack at 5000 K, held it at 3200 K for 4.5 ps, cooled it to 1400 K in 9 ps and then to 100 K, and relaxed it. r²SCAN at 500 eV (PAW, Γ point, dipole correction) then relaxed it for up to 12 steps, towards 0.12 eV/Å. Atoms tagged 0 stayed where the potentials put them, and those tagged 2 moved as one body. The undoped stacks' and crystalline oxides' values were calculated beforehand in the DFT code, with the same PAW files. A threshold shift is the vacuum step of a blank, which is the same stack with a layer of HfO₂, less this stack's.", "check_against_measurements": "This method missed its check: for six elements, differences between mean shifts were 0.32 V off, where 0.25 was allowed and predicting no change gives 0.44. That supports a large change's direction, and not its size. The other quantities are unchecked. No measured shift was compared for U.", "limits": "There is no silicon channel, gate metal or fixed charge, and the layer was put at the interface by hand. The potentials have no explicit long-range electrostatics. PET-MAD's energies favour large dipoles more than r²SCAN's do, so it probably exaggerates differences between layers. The slab's free faces can set its gap. The melt's height is fixed by an assumed volume for each oxide, which the added thickness mostly repeats.", "note": "This is one small glass. Its step scatters from glass to glass by 0.6 to 1.2 V, depending on the layer, so only the mean of many is a prediction. A state's shares are as the DFT code divides it among the atoms, and another division would give other shares.", "zero_of_the_shifts": "The blank only adds HfO₂ to HfO₂, which should shift nothing, yet its vacuum step lies 0.26 ± 0.05 V from that of the stack with no layer, for an unknown cause. So the zero of these shifts is unsure by about that much, and those from the blank were mostly more negative than the measured ones.", "threshold_shift_of_all_cells_V": {"mean": -0.339, "standard_error": 0.064, "cells": 125, "mean_from_the_stack_with_no_layer": -0.081}, "r2SCAN": {"vacuum_step_hafnia_less_silica_eV": -1.265, "slab_gap_eV": 1.979, "highest_filled_state_shares": {"Si": 0.0, "O": 0.94, "Hf": 0.03, "La": 0.01, "U": 0.02}, "lowest_empty_state_shares": {"Si": 0.0, "O": 0.11, "Hf": 0.0, "La": 0.0, "U": 0.89}, "threshold_shift_V": -0.279, "largest_force_left_eV_per_angstrom": 0.232, "dopants": {"La": {"effective_coordination_number": 5.43, "oxygen_bond_angstrom": 2.466, "share_of_its_oxygens_on_Si": 0.32, "share_of_its_oxygens_on_Hf": 0.5}, "U": {"effective_coordination_number": 4.71, "oxygen_bond_angstrom": 2.022, "share_of_its_oxygens_on_Si": 0.29, "share_of_its_oxygens_on_Hf": 0.48}}, "Si_O_Si_bridges": 42, "oxygens_on_one_Si": 12, "O_O_bonds": 0}, "structure_from_the_learned_potentials": {"cell_angstrom": [10.5, 10.5, 30.0], "elements": "Si O Si Si Si O O O O Si O O Si O O O O O Si O O Si O O Si Si O Si O Si O O O O Si O O Si O Si O O O Si Si O Si Si Si O Si O O O Si O O O O O O O O Si O O O O O Si O O Hf O Hf O O O O O O Hf O O O Hf Hf O Hf O O Hf Hf Hf O O Hf O Hf O O Hf Hf Hf O Hf O O O Hf O O Hf Hf Hf O O O O O O Hf O O Hf O O O O O O O O O O Hf O O Hf Hf O O O O O O O O La O U U O La O O O O U O O O O O U La O O La O", "tags": "00001001110001000001110011011001110110111000011011000011100110111100100022121212221221212222211121112112212222112212212112211122222111111211111111111111111111111111111111", "positions_angstrom": [[8.664, 9.329, 6.226], [10.185, 8.838, 6.165], [7.684, 6.596, 6.079], [7.259, 2.282, 8.505], [0.107, 0.567, 12.954], [2.057, 10.131, 6.147], [5.978, 1.662, 7.712], [5.481, 7.319, 12.146], [3.351, 8.945, 12.489], [2.829, 2.421, 9.013], [9.453, 3.037, 5.232], [3.985, 9.291, 7.622], [4.941, 5.082, 6.252], [10.193, 0.05, 9.292], [10.035, 4.465, 7.482], [1.264, 8.725, 8.211], [8.048, 9.364, 7.746], [1.68, 3.224, 8.279], [7.469, 8.053, 8.546], [1.959, 9.91, 10.466], [3.824, 7.345, 9.844], [9.081, 7.594, 11.076], [6.226, 5.941, 5.736], [8.746, 0.332, 5.616], [5.3, 4.383, 9.184], [4.454, 6.555, 11.156], [8.416, 2.32, 7.39], [9.323, 1.091, 10.193], [4.212, 3.194, 9.268], [5.539, 1.998, 6.166], [4.389, 0.881, 5.895], [3.202, 6.052, 12.072], [7.915, 8.18, 10.082], [7.775, 1.26, 9.68], [3.386, 0.126, 6.937], [2.183, 2.202, 10.458], [0.654, 4.967, 9.952], [2.026, 5.938, 6.1], [9.51, 0.548, 11.729], [3.398, 9.892, 11.222], [6.793, 3.719, 9.095], [6.88, 1.986, 5.243], [7.811, 8.13, 5.478], [4.512, 8.522, 8.924], [0.859, 4.606, 8.396], [9.872, 2.604, 10.104], [2.625, 2.071, 11.981], [1.22, 8.806, 6.59], [2.602, 4.847, 13.014], [5.239, 5.289, 10.505], [9.922, 4.499, 5.853], [8.8, 5.603, 5.457], [1.813, 5.718, 7.701], [5.887, 7.891, 8.405], [5.772, 7.682, 13.742], [6.619, 1.557, 14.205], [2.18, 9.984, 15.637], [4.932, 5.23, 7.856], [3.539, 5.602, 5.634], [10.495, 8.144, 10.453], [9.171, 9.512, 15.306], [0.9, 5.006, 5.336], [4.563, 9.699, 10.097], [0.716, 9.32, 9.613], [6.728, 9.075, 13.892], [3.706, 0.852, 12.023], [4.967, 3.49, 5.942], [1.839, 7.519, 5.847], [4.431, 8.001, 14.602], [8.409, 1.913, 5.819], [7.998, 6.759, 7.694], [3.024, 1.074, 8.18], [6.201, 5.258, 23.242], [7.313, 3.508, 22.951], [4.665, 0.127, 20.59], [10.034, 0.005, 22.754], [0.672, 1.703, 21.1], [7.643, 1.759, 24.765], [6.044, 6.776, 19.074], [4.834, 1.755, 24.717], [10.033, 3.501, 22.75], [3.537, 0.005, 24.34], [0.762, 9.682, 13.363], [2.065, 0.004, 22.948], [7.314, 0.01, 22.952], [8.511, 7.624, 14.553], [0.949, 1.755, 23.231], [5.954, 5.191, 21.119], [0.951, 8.755, 23.233], [2.392, 8.756, 24.763], [2.392, 1.758, 24.756], [8.789, 3.505, 24.338], [0.951, 5.254, 23.232], [1.947, 1.718, 19.417], [8.402, 0.231, 18.999], [0.543, 0.149, 19.041], [6.202, 8.759, 23.24], [8.61, 5.222, 21.025], [9.712, 6.947, 20.647], [3.322, 5.63, 17.812], [4.785, 0.008, 22.757], [9.83, 3.474, 20.657], [10.117, 6.916, 17.191], [8.788, 0.007, 24.34], [7.645, 5.256, 24.768], [1.647, 8.865, 19.227], [10.086, 1.756, 24.71], [4.835, 5.257, 24.716], [2.063, 7.005, 22.95], [6.198, 1.758, 23.241], [8.471, 3.473, 19.085], [5.956, 1.799, 21.119], [3.537, 7.004, 24.342], [3.535, 3.505, 24.34], [7.276, 5.14, 19.491], [10.032, 7.004, 22.75], [4.835, 8.755, 24.713], [0.722, 8.844, 21.042], [2.392, 5.255, 24.762], [2.843, 5.23, 14.544], [0.824, 5.264, 17.371], [8.791, 7.006, 24.341], [7.645, 8.762, 24.767], [8.933, 5.988, 10.974], [4.56, 3.471, 20.56], [9.523, 1.108, 16.787], [4.784, 7.006, 22.757], [10.087, 5.253, 24.706], [4.784, 3.505, 22.758], [2.064, 3.507, 22.945], [10.087, 8.75, 24.709], [8.677, 8.664, 20.527], [3.068, 10.32, 19.372], [6.829, 6.584, 14.303], [0.761, 3.423, 19.257], [4.758, 6.935, 20.594], [9.821, 1.199, 14.238], [7.313, 7.009, 22.957], [9.682, 10.498, 20.591], [7.252, 1.807, 19.49], [8.261, 7.568, 16.625], [0.687, 5.255, 21.031], [5.557, 8.785, 21.029], [1.746, 1.7, 17.232], [3.454, 5.202, 20.69], [10.336, 6.919, 15.138], [8.632, 1.761, 20.998], [3.147, 7.603, 19.674], [7.193, 8.818, 18.386], [1.238, 1.748, 12.735], [0.587, 0.263, 16.322], [9.965, 4.242, 11.439], [3.256, 3.42, 12.577], [3.082, 3.589, 16.284], [5.971, 3.516, 19.091], [8.836, 3.612, 12.69], [9.007, 7.958, 12.625], [3.9, 1.94, 15.25], [7.881, 0.427, 14.938], [3.422, 1.8, 20.889], [5.826, 0.34, 19.027], [8.748, 6.447, 18.816], [0.619, 7.044, 19.167], [6.628, 10.313, 16.317], [2.002, 5.27, 19.104], [4.498, 0.047, 14.466], [3.252, 3.293, 18.882], [0.657, 8.676, 17.343], [2.028, 7.802, 14.02], [1.01, 4.917, 12.734]]}, "structure_after_r2SCAN": {"cell_angstrom": [10.5, 10.5, 30.0], "elements": "Si O Si Si Si O O O O Si O O Si O O O O O Si O O Si O O Si Si O Si O Si O O O O Si O O Si O Si O O O Si Si O Si Si Si O Si O O O Si O O O O O O O O Si O O O O O Si O O Hf O Hf O O O O O O Hf O O O Hf Hf O Hf O O Hf Hf Hf O O Hf O Hf O O Hf Hf Hf O Hf O O O Hf O O Hf Hf Hf O O O O O O Hf O O Hf O O O O O O O O O O Hf O O Hf Hf O O O O O O O O La O U U O La O O O O U O O O O O U La O O La O", "tags": "00001001110001000001110011011001110110111000011011000011100110111100100022121212221221212222211121112112212222112212212112211122222111111211111111111111111111111111111111", "positions_angstrom": [[8.664, 9.329, 6.226], [10.185, 8.838, 6.165], [7.684, 6.596, 6.079], [7.259, 2.282, 8.505], [-0.153, 0.619, 12.97], [2.057, 10.131, 6.147], [5.978, 1.662, 7.712], [5.33, 7.401, 12.02], [2.983, 8.717, 12.392], [2.814, 2.405, 9.036], [9.453, 3.037, 5.232], [3.985, 9.291, 7.622], [4.941, 5.082, 6.252], [10.114, 0.012, 9.152], [10.035, 4.465, 7.482], [1.264, 8.725, 8.211], [8.048, 9.364, 7.746], [1.68, 3.224, 8.279], [7.469, 8.053, 8.546], [1.812, 9.965, 10.443], [3.774, 7.294, 9.745], [9.044, 7.626, 11.072], [6.226, 5.941, 5.736], [8.746, 0.332, 5.616], [5.291, 4.367, 9.173], [4.376, 6.518, 11.066], [8.416, 2.32, 7.39], [9.291, 1.005, 10.133], [4.199, 3.186, 9.275], [5.539, 1.998, 6.166], [4.389, 0.881, 5.895], [3.166, 5.914, 11.978], [7.873, 8.206, 10.091], [7.741, 1.243, 9.673], [3.386, 0.126, 6.937], [2.176, 2.156, 10.478], [0.576, 4.991, 9.93], [2.026, 5.938, 6.1], [9.525, 0.314, 11.592], [3.203, 9.788, 11.244], [6.796, 3.718, 9.093], [6.88, 1.986, 5.243], [7.811, 8.13, 5.478], [4.512, 8.522, 8.924], [0.859, 4.606, 8.396], [9.866, 2.515, 10.136], [2.432, 1.975, 12.04], [1.22, 8.806, 6.59], [2.521, 4.763, 12.933], [5.25, 5.283, 10.486], [9.922, 4.499, 5.853], [8.8, 5.603, 5.457], [1.813, 5.718, 7.701], [5.887, 7.891, 8.405], [5.635, 7.643, 13.622], [6.226, 1.412, 14.422], [2.085, 9.407, 15.844], [4.932, 5.23, 7.856], [3.539, 5.602, 5.634], [10.445, 8.107, 10.389], [9.005, 9.339, 15.196], [0.9, 5.006, 5.336], [4.429, 9.643, 10.164], [0.635, 9.312, 9.563], [6.587, 9.014, 13.834], [3.428, 0.684, 12.161], [4.967, 3.49, 5.942], [1.839, 7.519, 5.847], [4.296, 7.881, 14.504], [8.409, 1.913, 5.819], [7.998, 6.759, 7.694], [3.024, 1.074, 8.18], [5.691, 4.828, 23.163], [6.803, 3.078, 22.872], [4.219, -0.302, 20.521], [9.524, -0.425, 22.675], [0.183, 1.277, 21.017], [7.134, 1.329, 24.686], [5.571, 6.347, 18.992], [4.325, 1.325, 24.638], [9.523, 3.071, 22.671], [3.027, -0.425, 24.262], [0.637, 9.976, 13.775], [1.555, -0.426, 22.87], [6.805, -0.42, 22.873], [8.356, 7.476, 14.466], [0.44, 1.325, 23.152], [5.484, 4.762, 21.029], [0.441, 8.325, 23.154], [1.883, 8.326, 24.684], [1.882, 1.328, 24.678], [8.279, 3.075, 24.26], [0.441, 4.824, 23.153], [1.506, 1.295, 19.377], [7.986, -0.155, 18.866], [0.118, -0.279, 18.963], [5.692, 8.329, 23.161], [8.125, 4.808, 20.922], [9.228, 6.522, 20.558], [2.859, 5.21, 17.761], [4.275, -0.422, 22.679], [9.343, 3.042, 20.572], [9.728, 6.51, 17.116], [8.278, -0.423, 24.262], [7.136, 4.826, 24.689], [1.198, 8.43, 19.189], [9.577, 1.326, 24.631], [4.326, 4.827, 24.637], [1.554, 6.575, 22.871], [5.689, 1.328, 23.162], [8.012, 3.046, 18.992], [5.489, 1.372, 21.034], [3.028, 6.574, 24.263], [3.025, 3.075, 24.262], [6.804, 4.716, 19.386], [9.522, 6.574, 22.671], [4.325, 8.325, 24.634], [0.231, 8.397, 20.968], [1.882, 4.825, 24.683], [2.673, 5.195, 14.473], [0.402, 4.818, 17.266], [8.281, 6.576, 24.262], [7.135, 8.332, 24.688], [8.842, 6.014, 11.007], [4.104, 3.054, 20.496], [9.396, 0.854, 16.574], [4.274, 6.576, 22.678], [9.577, 4.823, 24.628], [4.274, 3.075, 22.679], [1.554, 3.077, 22.866], [9.577, 8.32, 24.63], [8.209, 8.246, 20.4], [2.613, 9.859, 19.36], [6.673, 6.484, 14.072], [0.298, 3.002, 19.184], [4.297, 6.503, 20.524], [9.175, 1.206, 13.941], [6.803, 6.579, 22.878], [9.22, 10.089, 20.487], [6.788, 1.38, 19.396], [7.971, 7.341, 16.501], [0.198, 4.838, 20.946], [5.086, 8.351, 20.948], [1.479, 1.235, 17.236], [2.983, 4.783, 20.679], [10.07, 6.604, 15.076], [8.147, 1.332, 20.91], [2.662, 7.114, 19.605], [6.767, 8.391, 18.315], [0.934, 1.831, 12.671], [0.418, -0.187, 16.247], [9.845, 4.242, 11.348], [3.136, 3.305, 12.615], [2.414, 3.44, 16.132], [5.504, 3.087, 19.014], [8.683, 3.612, 12.545], [9.038, 8.005, 12.619], [3.038, 1.703, 15.014], [7.611, 0.285, 14.994], [2.968, 1.376, 20.816], [5.372, -0.1, 18.949], [8.272, 6.03, 18.682], [0.152, 6.606, 19.082], [6.336, 10.1, 16.32], [1.55, 4.844, 19.098], [4.208, -0.064, 14.66], [2.764, 2.94, 18.867], [0.275, 8.259, 17.278], [1.906, 7.607, 14.039], [0.928, 4.847, 12.646]]}, "run_times": ["melt and quench of 2 cells with the learned potential PET-MAD, 64 runs (170 atoms): 2,102 to 7,234 s each on 4 vCPUs (AMD EPYC, Intel Xeon).", "r²SCAN relaxation, 128 runs (170 atoms): 391 to 4,549 s each on 16 vCPUs (AMD EPYC, Intel Xeon).", "HSE06 single point, 4 runs (170 atoms): 601 to 2,364 s each on 16 vCPUs (AMD EPYC, Intel Xeon)."]}